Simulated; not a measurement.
{"formula": "Tl3ZrSb3S8", "space_group": "R-3m", "property": "band gap under pressure", "method": {"name": "r²SCAN+rVV10, from cells of slightly less and more volume with the shape and atoms relaxed, at 0 K", "program": "dft", "known_error": "In our tests of r²SCAN on nine mostly stiff crystals without moments, the gap's dE/d ln V was on average 1.0 eV from the measured one and its dE/dP 7 meV per GPa, though a soft crystal's error per GPa can be many times that."}, "notes": ["The remaining notes are on the crystal's structure and ground state.", "The ground state's two gaps alone don't show whether spin–orbit coupling has inverted the bands.", "Without spin–orbit coupling, a narrow gap in r²SCAN+rVV10 of a compound of Sb, Te, Hg or Tl can be too wide as well as too narrow.", "With spin–orbit coupling a gap in r²SCAN+rVV10 is usually too narrow, unless the bands are inverted, so it needn't be nearer the real one than the gap without."], "caution": "Some of these results are doubtful; see the notes after them.", "structure": {"cell": {"a": 7.844, "c": 22.215}, "sites": [["Tl", "9d", 0.5, 0, 0.5], ["Zr", "3a", 0, 0, 0], ["Sb", "9e", 0.5, 0, 0], ["S", "6c", 0, 0, 0.2639], ["S", "18h", 0.159, 0.841, 0.0653]], "relaxed_in": "r²SCAN+rVV10", "starting_structure": "a calculated one from the Alexandria database"}, "values": {"gap_slope_with_pressure_meV_per_GPa": -17.0, "gap_slope_with_log_volume_eV": 0.75, "least_direct_gap_slope_with_log_volume_eV": 3.3, "hydrostatic_bulk_modulus_GPa": 43.7}, "ground_state": {"method": "r²SCAN+rVV10", "program": "dft", "energy_above_hull_meV_per_atom": 27, "band_gap_eV": 0.6, "band_gap_with_spin_orbit_eV": 0.45, "magnetic_order": "none"}, "notes_on_the_results": {"notes": ["With 2% less and more volume (steps of 0.02 in ln V), and the shape and atoms relaxed, the pressure changes by +0.92 and −0.83 GPa, which is a bulk modulus of 43.7 GPa. Each 1% of volume changes a by 0.26% and c by 0.48%.", "The r²SCAN+rVV10 gap changes by −17 meV when squeezed and by +12 meV when stretched, so dE/d ln V is 0.75 eV and dE/dP is −17.0 meV per GPa.", "The least direct gap changes by −68 meV when squeezed and by +64 meV when stretched, so its dE/d ln V is 3.30 eV and its dE/dP is −75.4 meV per GPa.", "A slope of under 1 eV in the volume is within the method's error, so even its sign is unsure.", "Spin–orbit coupling may invert the bands, and these values, which leave it out, could then be far off."]}, "run_times": {"this_property": ["r²SCAN+rVV10 relaxation in a fixed cell, 5 runs (15 atoms, 100 k-points): from 16 s to 33 s (both of those: 3 steps) on 16 vCPUs, summing to 1.9 min.", "r²SCAN+rVV10 single point with band energies, 3 runs (15 atoms, 4×4×4 k-mesh, bands at 13 k-points): 21 to 22 s each on 4 vCPUs (AMD EPYC), summing to 65 s.", "Together these used 36 vCPU-minutes."]}}